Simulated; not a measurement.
{"material": "amorphous Ge₀.₆Mg₀.₄O₁.₃₇N₀.₁₅ on SiGe₃", "family": "amorphous insulators on silicon, germanium and other cubic channels", "design": {"channel": "SiGe3", "host": "Ge", "guest": "Mg", "share": 0.4, "nitrogen": 0.1}, "what": "one cell of amorphous Ge₀.₆Mg₀.₄O₁.₃₇N₀.₁₅", "formula": "Mg19Ge29N8O65", "method": "Quenched from the melt with the learned potential PET-MAD, which also gave the vibrations, and relaxed with its cell in r²SCAN (our DFT code). The gap with vibrations is from one snapshot, so its difference from the gap at rest is noisy. A gap is at Γ. It passes over one filled level for every 20 anions, and up to as many empty ones that are spread over fewer than ten atoms. The optical permittivity is from r²SCAN in VASP.", "check_against_measurements": {"summary": "This method failed its check, against internal photoemission from one group on 12 channels and photoemission from seven groups on silicon. Between channels, a change in the insulator's conduction edge over the channel's valence edge was 0.68 eV off (root mean square), where 0.5 was allowed and predicting no change gives 0.70. A change of insulator was 0.69 eV off for electrons, against 0.64, and 0.87 for holes, against 0.92. Without silica, both were about twice as far off as predicting no change. Against internal photoemission, the conduction edges of insulators other than silica lay 0.5 eV too low on silicon, on average, and 0.5 eV too high on germanium. Barriers for holes were 0.7 eV too high on average, and Al₂O₃'s and HfO₂'s on silicon 0.9 to 2.3 eV too high. Nine of the alloy channels weren't compared, SiGe among them. The channel's gap, which the barrier for electrons subtracts, is unchecked, as are the density, the permittivity and the bonds.", "properties": {}}, "caveats": ["By our own rule, a cell is partly crystallised if its cations' strongest Bragg peak is over half a perfect crystal's. Glassy ones have 0.15 to 0.4 of it, and some lie between.", "The hybrid's gaps of these glasses can miss those of real films by about 2 eV either way. Silica's is 9.9 eV against a measured 8.9 (Afanas'ev and Stesmans, 2000)."], "quench_ps": 14.7, "partly_crystallised": false, "density_g_cm3": 3.971, "optical_permittivity_zz": 3.036, "gap_ev": {"r2scan": 3.118, "hse06": 4.192, "dielectric_dependent_pbe0": 5.706, "dielectric_dependent_pbe0_with_vibrations": 5.609}, "cations": {"Ge": {"anions_around": 4.241, "median_bond_angstrom": 1.798}, "Mg": {"anions_around": 4.737, "median_bond_angstrom": 2.057}}, "largest_force_left_ev_angstrom": 0.045, "structure_from_learned_potential": {"lattice_angstrom": [[11.59, 0.0, 0.0], [0.0, 11.59, 0.0], [0.0, 0.0, 11.59]], "sites_fractional": [["O", 0.1871, 0.5855, 0.7085], ["Ge", 0.8292, 0.4371, 0.8101], ["O", 0.0436, 0.5741, 0.2718], ["O", 0.7691, 0.6491, 0.5051], ["Ge", 0.7598, 0.5049, 0.5536], ["O", 0.5781, 0.6524, 0.8994], ["Ge", 0.8424, 0.9233, 0.8285], ["Mg", 0.4755, 0.1926, 0.0026], ["O", 0.3247, 0.5279, 0.926], ["Ge", 0.1893, 0.5322, 0.8504], ["O", 0.8117, 0.0563, 0.612], ["O", 0.4124, 0.3546, 0.4102], ["N", 0.1811, 0.1825, 0.4563], ["Mg", 0.4619, 0.8947, 0.0486], ["O", 0.3245, 0.6608, 0.339], ["O", 0.518, 0.8652, 0.7699], ["O", 0.4132, 0.5241, 0.1877], ["O", 0.1134, 0.0879, 0.232], ["Ge", 0.546, 0.4681, 0.1381], ["Ge", 0.2774, 0.0582, 0.4797], ["O", 0.3723, 0.9638, 0.1762], ["O", 0.7293, 0.7657, 0.3015], ["N", 0.8106, 0.41, 0.435], ["O", 0.577, 0.2046, 0.8575], ["O", 0.682, 0.4208, 0.8333], ["Ge", 0.4547, 0.9784, 0.3032], ["Mg", 0.1196, 0.0121, 0.6943], ["O", 0.0567, 0.4484, 0.0803], ["Ge", 0.5944, 0.0515, 0.8305], ["Ge", 0.3541, 0.6716, 0.1943], ["O", 0.0684, 0.8591, 0.2833], ["Ge", 0.9554, 0.3428, 0.4519], ["O", 0.0802, 0.186, 0.6948], ["Ge", 0.5037, 0.6051, 0.6259], ["Mg", 0.9551, 0.715, 0.2969], ["O", 0.0404, 0.9776, 0.5373], ["N", 0.0171, 0.3164, 0.3077], ["Ge", 0.0904, 0.8591, 0.4386], ["O", 0.6905, 0.7828, 0.0822], ["Mg", 0.4302, 0.5229, 0.3738], ["O", 0.5141, 0.3796, 0.0211], ["O", 0.6063, 0.4136, 0.2681], ["O", 0.7665, 0.8436, 0.7091], ["Mg", 0.2119, 0.2308, 0.8241], ["O", 0.9057, 0.3163, 0.8498], ["Mg", 0.9754, 0.001, 0.2345], ["O", 0.1263, 0.9272, 0.0282], ["Ge", 0.0888, 0.0366, 0.9259], ["O", 0.1975, 0.8313, 0.769], ["Ge", 0.9969, 0.4434, 0.2162], ["Ge", 0.7542, 0.3818, 0.2883], ["O", 0.6488, 0.5752, 0.1132], ["O", 0.6062, 0.0153, 0.26], ["O", 0.0872, 0.1793, 0.9696], ["N", 0.973, 0.0113, 0.8129], ["Ge", 0.3872, 0.2406, 0.3207], ["Ge", 0.1411, 0.726, 0.6763], ["O", 0.4076, 0.5338, 0.5392], ["O", 0.1408, 0.3937, 0.8504], ["O", 0.7341, 0.0202, 0.878], ["O", 0.8589, 0.4802, 0.6638], ["O", 0.3439, 0.269, 0.9292], ["O", 0.4817, 0.7514, 0.153], ["Ge", 0.6066, 0.3166, 0.7527], ["Mg", 0.3374, 0.941, 0.7743], ["O", 0.8565, 0.5575, 0.8952], ["N", 0.4025, 0.0992, 0.3911], ["O", 0.2363, 0.9288, 0.4005], ["Mg", 0.0301, 0.3333, 0.9612], ["Mg", 0.726, 0.6483, 0.9606], ["O", 0.9347, 0.2103, 0.5192], ["Ge", 0.6253, 0.7034, 0.2005], ["Ge", 0.1487, 0.2698, 0.5879], ["Ge", 0.1395, 0.2149, 0.3052], ["N", 0.5868, 0.0314, 0.6688], ["O", 0.7052, 0.8754, 0.4907], ["O", 0.6199, 0.4974, 0.6116], ["O", 0.4714, 0.4048, 0.7683], ["O", 0.504, 0.2151, 0.2177], ["O", 0.284, 0.0097, 0.6199], ["O", 0.9915, 0.7291, 0.6973], ["Ge", 0.475, 0.7357, 0.8432], ["Mg", 0.8675, 0.7685, 0.5877], ["O", 0.8771, 0.0279, 0.3652], ["Ge", 0.4063, 0.4025, 0.9044], ["Mg", 0.4112, 0.3634, 0.5869], ["O", 0.2757, 0.2976, 0.6605], ["O", 0.0672, 0.3924, 0.5415], ["O", 0.7426, 0.2448, 0.6924], ["Mg", 0.7487, 0.9332, 0.3181], ["O", 0.2359, 0.7174, 0.1159], ["N", 0.553, 0.7438, 0.5706], ["O", 0.184, 0.7667, 0.5338], ["O", 0.8443, 0.4488, 0.1906], ["O", 0.4988, 0.0275, 0.9495], ["O", 0.3736, 0.8133, 0.9275], ["O", 0.8416, 0.9461, 0.16], ["O", 0.2182, 0.0495, 0.8378], ["Ge", 0.843, 0.8244, 0.0747], ["Ge", 0.6262, 0.8766, 0.6404], ["Ge", 0.6287, 0.1631, 0.2966], ["Mg", 0.1993, 0.9399, 0.1922], ["O", 0.2653, 0.2687, 0.2354], ["O", 0.7492, 0.2345, 0.2428], ["O", 0.4766, 0.8581, 0.3844], ["O", 0.9306, 0.7141, 0.13], ["N", 0.8568, 0.8025, 0.9234], ["O", 0.6615, 0.155, 0.4428], ["O", 0.5727, 0.6355, 0.3412], ["Ge", 0.9133, 0.0621, 0.5032], ["Ge", 0.6655, 0.1495, 0.5958], ["O", 0.5481, 0.2615, 0.6188], ["O", 0.9628, 0.7759, 0.453], ["Ge", 0.6476, 0.7351, 0.4409], ["Mg", 0.0825, 0.625, 0.1022], ["Mg", 0.9068, 0.1799, 0.7426], ["Mg", 0.3415, 0.782, 0.4529], ["Mg", 0.959, 0.6806, 0.8555], ["Mg", 0.2067, 0.7918, 0.9497], ["O", 0.112, 0.6438, 0.9272], ["O", 0.4103, 0.6502, 0.737]]}, "structure_after_r2scan": {"lattice_angstrom": [[11.428, 0.347, -0.138], [0.347, 11.874, -0.013], [-0.138, -0.013, 11.476]], "sites_fractional": [["O", 0.1878, 0.5872, 0.6998], ["Ge", 0.8333, 0.4387, 0.8066], ["O", 0.0526, 0.5655, 0.2803], ["O", 0.7619, 0.6559, 0.5042], ["Ge", 0.7563, 0.5159, 0.5507], ["O", 0.6043, 0.6628, 0.8625], ["Ge", 0.8499, 0.9287, 0.8313], ["Mg", 0.4766, 0.1891, 0.0181], ["O", 0.3224, 0.5221, 0.9264], ["Ge", 0.1879, 0.5316, 0.8416], ["O", 0.8077, 0.0515, 0.5988], ["O", 0.4022, 0.3546, 0.4126], ["N", 0.1811, 0.18, 0.457], ["Mg", 0.4544, 0.8988, 0.0444], ["O", 0.3268, 0.6766, 0.3414], ["O", 0.5104, 0.8685, 0.7656], ["O", 0.3986, 0.5261, 0.1917], ["O", 0.1022, 0.0891, 0.2329], ["Ge", 0.5315, 0.462, 0.1449], ["Ge", 0.2813, 0.0559, 0.4802], ["O", 0.3786, 0.9722, 0.1777], ["O", 0.7103, 0.7701, 0.2983], ["N", 0.807, 0.4162, 0.4358], ["O", 0.5814, 0.2047, 0.872], ["O", 0.6878, 0.4175, 0.841], ["Ge", 0.4676, 0.9841, 0.3042], ["Mg", 0.1207, 0.0105, 0.6922], ["O", 0.0565, 0.4459, 0.0843], ["Ge", 0.595, 0.0559, 0.8374], ["Ge", 0.3523, 0.6773, 0.1946], ["O", 0.0767, 0.8619, 0.2784], ["Ge", 0.9517, 0.3426, 0.4554], ["O", 0.0878, 0.1845, 0.6947], ["Ge", 0.4988, 0.6119, 0.6241], ["Mg", 0.978, 0.7155, 0.2946], ["O", 0.0423, 0.986, 0.5302], ["N", 0.0118, 0.3185, 0.3095], ["Ge", 0.0906, 0.8673, 0.4349], ["O", 0.7015, 0.7495, 0.0729], ["Mg", 0.4196, 0.5224, 0.376], ["O", 0.508, 0.3712, 0.0298], ["O", 0.5982, 0.4114, 0.2757], ["O", 0.767, 0.8484, 0.7144], ["Mg", 0.215, 0.2231, 0.8247], ["O", 0.9161, 0.3204, 0.8482], ["Mg", 0.9692, 0.9978, 0.2208], ["O", 0.1326, 0.9349, 0.0317], ["Ge", 0.0928, 0.0405, 0.926], ["O", 0.1903, 0.8319, 0.7654], ["Ge", 0.9946, 0.4466, 0.2205], ["Ge", 0.7518, 0.3835, 0.2889], ["O", 0.6275, 0.5635, 0.1085], ["O", 0.6177, 0.0195, 0.2683], ["O", 0.0923, 0.1817, 0.9653], ["N", 0.9733, 0.0201, 0.8108], ["Ge", 0.3868, 0.2374, 0.3281], ["Ge", 0.1387, 0.7282, 0.6709], ["O", 0.4047, 0.5341, 0.5419], ["O", 0.1437, 0.3967, 0.8447], ["O", 0.7334, 0.012, 0.8932], ["O", 0.8596, 0.4801, 0.6615], ["O", 0.3423, 0.2639, 0.9337], ["O", 0.4774, 0.7498, 0.145], ["Ge", 0.612, 0.3115, 0.7663], ["Mg", 0.3372, 0.9337, 0.7746], ["O", 0.8595, 0.5565, 0.8922], ["N", 0.4082, 0.097, 0.398], ["O", 0.2419, 0.9325, 0.3985], ["Mg", 0.0411, 0.3374, 0.9614], ["Mg", 0.7158, 0.6068, 0.9696], ["O", 0.9278, 0.2129, 0.5203], ["Ge", 0.6223, 0.6946, 0.1963], ["Ge", 0.1535, 0.2661, 0.5894], ["Ge", 0.1342, 0.2121, 0.3047], ["N", 0.5879, 0.0356, 0.6751], ["O", 0.6981, 0.8719, 0.4964], ["O", 0.6207, 0.5077, 0.6169], ["O", 0.4719, 0.4005, 0.7772], ["O", 0.5044, 0.2129, 0.2226], ["O", 0.2879, 0.0019, 0.6194], ["O", 0.9869, 0.731, 0.6849], ["Ge", 0.4791, 0.7393, 0.8376], ["Mg", 0.8568, 0.7798, 0.5758], ["O", 0.8705, 0.0375, 0.3538], ["Ge", 0.3999, 0.3925, 0.9084], ["Mg", 0.4116, 0.368, 0.593], ["O", 0.2828, 0.2914, 0.6619], ["O", 0.0647, 0.3875, 0.5464], ["O", 0.7471, 0.231, 0.7084], ["Mg", 0.7602, 0.9212, 0.3225], ["O", 0.2309, 0.7124, 0.1085], ["N", 0.5353, 0.7501, 0.5661], ["O", 0.1837, 0.7721, 0.5298], ["O", 0.8374, 0.4545, 0.1928], ["O", 0.498, 0.029, 0.9528], ["O", 0.3731, 0.8127, 0.9248], ["O", 0.8378, 0.9216, 0.1643], ["O", 0.2217, 0.0444, 0.8382], ["Ge", 0.846, 0.8071, 0.0699], ["Ge", 0.6212, 0.8807, 0.6448], ["Ge", 0.6394, 0.1649, 0.2997], ["Mg", 0.2046, 0.9499, 0.1986], ["O", 0.2617, 0.2562, 0.2359], ["O", 0.7526, 0.2389, 0.2422], ["O", 0.4879, 0.8568, 0.3751], ["O", 0.9391, 0.6999, 0.1312], ["N", 0.8928, 0.8155, 0.9259], ["O", 0.6599, 0.1757, 0.448], ["O", 0.5709, 0.6318, 0.3367], ["Ge", 0.9096, 0.0705, 0.4937], ["Ge", 0.6673, 0.1477, 0.602], ["O", 0.5529, 0.265, 0.6279], ["O", 0.9542, 0.7979, 0.4409], ["Ge", 0.6282, 0.7448, 0.4342], ["Mg", 0.0882, 0.6129, 0.0942], ["Mg", 0.9173, 0.1853, 0.7483], ["Mg", 0.3525, 0.7925, 0.4584], ["Mg", 0.9498, 0.679, 0.842], ["Mg", 0.1978, 0.7906, 0.9479], ["O", 0.1084, 0.6412, 0.9184], ["O", 0.4047, 0.657, 0.7372]]}, "run_times": ["r²SCAN and HSE06 on the channel's crystal in our DFT code (8 atoms): 227 s on 16 vCPUs (AMD EPYC).", "melt, quench and vibrations of the glass with PET-MAD, 6 runs (121 atoms): 3,193 to 3,471 s each on 4 vCPUs (AMD EPYC).", "r²SCAN relaxation of the glass in our DFT code, 6 runs (121 atoms): 292 to 993 s each on 16 vCPUs (AMD EPYC, Intel Xeon).", "levels of the glass in our DFT code, once with HSE06 and twice with dielectric-dependent PBE0, 6 runs (121 atoms): 410 to 2,894 s each on 16 vCPUs (AMD EPYC, Intel Xeon).", "melt and quench of the insulator on the channel with PET-MAD, 10 runs (247 atoms): 771 to 1,704 s each on 16 vCPUs (AMD EPYC, Intel Xeon).", "r²SCAN relaxation of the stack in our DFT code, 10 runs (247 atoms): 193 to 1,068 s each on 16 vCPUs (Intel Xeon)."]}